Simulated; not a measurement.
{"formula": "Pd2HfGa", "space_group": "Fm-3m", "property": "relaxed structure and ground state", "method": {"name": "optB88-vdW", "program": "VASP 6.6.1", "in_general": "The crystal is relaxed with density functional theory in VASP, a plane-wave PAW code, using optB88-vdW, a nonlocal van der Waals functional, with spin. DFT starts from a learned potential's guess (PET-MAD or PET-OMat) where that lies near the starting structure, and from the starting structure too where the guess goes far. A few collinear magnetic orders are tried wherever a moment survives, and the relaxation keeps the starting symmetry unless such an order lowers it. All this is at 0 K, for perfectly ordered crystals, without zero-point energy, spin–orbit coupling or a Hubbard U. VASP gives the energies, forces and stresses, and our own optimiser moves the atoms and the cell, with the stress corrected for the finite cutoff."}, "values": {"volume_Å3_per_atom": 16.52, "density_g_per_cm3": 11.59, "formation_energy_eV_per_atom": -0.707, "band_gap_eV": 0.0, "magnetic_order": "none"}, "structure": {"cell": {"a": 6.418}, "sites": [["Pd", "8c", 0.25, 0.25, 0.25], ["Hf", "4a", 0, 0, 0], ["Ga", "4b", 0.5, 0.5, 0.5]], "relaxed_in": "optB88-vdW", "starting_structure": "a calculated one from the Alexandria database", "before_relaxation": {"space_group": "Fm-3m", "cell": {"a": 6.421}, "sites": [["Pd", "8c", 0.25, 0.25, 0.25], ["Hf", "4a", 0, 0, 0], ["Ga", "4b", 0.5, 0.5, 0.5]]}}, "notes_on_the_results": {"notes": ["Relaxed Pd₂HfGa: space group Fm-3m, 4 atoms in the primitive cell, 16.52 Å³ per atom, 11.59 g/cm³", "Neighbours: Pd has 4 Ga at 2.78 Å, 4 Hf at 2.78 Å and 6 Pd at 3.21 Å. Hf has 8 Pd at 2.78 Å and 6 Ga at 3.21 Å. Ga has 8 Pd at 2.78 Å and 6 Hf at 3.21 Å.", "Formation energy: −0.707 eV per atom, from fcc Pd (space group Fm-3m, ferromagnetic in optB88-vdW, unlike the real metal), hcp Hf (space group P6_3/mmc) and α-Ga (space group Cmce).", "Magnetism: no moments. No lower state came from starting with parallel spins.", "Band gap (optB88-vdW): none, so it is a metal. The density of states at the Fermi level, averaged over about 0.1 eV, is 0.59 per eV per atom."]}, "run_times": {"this_calculation": ["The learned potential PET-MAD, first guess at the structure, which DFT may not use (4 atoms): 13 s on 4 vCPUs (Intel Xeon).", "VASP, optB88-vdW single point, 3 runs (4 atoms, light settings): from 17 s (7×7×7 k-mesh) to 35 s (7×7×7 k-mesh, spin-polarised) on 16 vCPUs (AMD EPYC), summing to 71 s.", "The learned potential PET-OMat, finite-difference Hessian to precondition DFT's relaxation, 2 runs (4 atoms): 8 to 10 s each on 4 vCPUs (Intel Xeon).", "VASP, optB88-vdW relaxation, 2 runs (4 atoms, 3 steps): 77 s (7×7×7 k-mesh) and 97 s (12×12×12 k-mesh) on 16 vCPUs (AMD EPYC).", "VASP, optB88-vdW single point with band energies (4 atoms, 9×9×9 k-mesh, bands at 72 k-points): 41 s on 16 vCPUs (AMD EPYC).", "Together these used 78 vCPU-minutes."]}}